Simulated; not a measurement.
{"formula": "Rb3CrF7", "space_group": "P4/mbm", "property": "surface energy and band edges", "of": {"face": "(1 0 0)", "termination": "Rb, with F at 0.22 Å beneath it as cut"}, "method": {"name": "r²SCAN+U (U = 1 eV on Cr) on a slab, with HSE06 for the band edges that are marked so", "program": "dft", "known_error": "Magnets with a gap are untested, and on ten faces of other crystals ionisation energies were on average 0.8 eV too low in r²SCAN and 0.4 eV off in HSE06, and up to 1.7 and 1.1 too low. No slab in those tests had a U."}, "notes": ["The slab was started in the crystal's magnetic order, and no other was tried at the face.", "The band edges are the crystal's own, and leave out the face's states in the gap.", "The moments are sizes, for each element's outermost atoms, however deep those lie. Each is within a sphere whose radius is about 0.4 of its atom's shortest bond, so a change in that bond at the face changes the value by that alone.", "The cut breaks 17.0 Rb–F (2.78 to 3.01 Å) bonds per nm², for the two new faces together.", "In the slab's middle, the orbitals that have a U started from the crystal's own filling. Near its faces they went on from a thinner slab's, which had started from that too. The free atoms were slightly shaken. The outer ions' other fillings weren't searched, and one may lie lower.", "The slab is bare and stoichiometric. A learned potential (PET-OMat) chose its cut and starting positions, from which r²SCAN+U relaxed it, with its middle held. A reconstruction may have been missed.", "The remaining notes are on the crystal's structure and ground state.", "In our tests on five chlorides and bromides, the gap in r²SCAN with a U was up to 1.5 eV too narrow. We have tested no fluoride, whose gap may be several eV too narrow.", "r²SCAN+U can choose the wrong magnetic order, or give one to a crystal that really has none."], "caution": "Some of these results are doubtful; see the notes after them.", "values": {"surface_energy_J_per_m2": 0.18, "ionisation_energy_eV": 6.4, "electron_affinity_eV": 5.36, "ionisation_energy_hse06_eV": 7.45, "electron_affinity_hse06_eV": 4.79, "gap_at_face_eV": 0.94, "empty_surface_states_below_conduction_bottom_eV": 0.1, "tensile_surface_stress_averaged_over_directions_N_per_m": 0.2, "outer_atoms_move_out_from_slab_middle_A": {"Rb": -0.14}, "moment_within_spheres_of_topmost_atoms_μB": {"Cr": 1.61}, "their_moment_within_spheres_in_the_crystal_μB": {"Cr": 1.62}}, "structure": {"cell": {"a": 8.054, "c": 5.835}, "sites": [["Rb", "2a", 0, 0, 0], ["Rb", "4h", 0.1909, 0.6909, 0.5], ["Cr", "2d", 0, 0.5, 0], ["F", "2b", 0, 0, 0.5], ["F", "4g", 0.1632, 0.6632, 0], ["F", "8k", 0.3891, 0.8891, 0.2222]], "relaxed_in": "r²SCAN+U (U = 1 eV on Cr)", "starting_structure": "a measured one from the Crystallography Open Database", "slab": {"atoms": 66, "thickness_A": 24.2, "surface_cell": {"a": 5.83, "b": 8.05, "gamma": 90.0}}}, "ground_state": {"method": "r²SCAN+U", "program": "dft", "energy_above_hull_meV_per_atom": 2, "magnetic_order": "antiferromagnetic", "kind_of_order_is_decided_in_this_method": false}, "notes_on_the_results": {"notes": ["In HSE06 the crystal and the slab may have their open shells in different states, so its band edges are less sure.", "The remaining notes are on the crystal's structure and ground state.", "The magnetic order is undecided, since the lowest states are too close to rank with confidence."]}, "run_times": {"this_property": ["The learned potential PET-OMat, first guess at the structure, which DFT may not use (22 atoms): 10 s on 4 vCPUs (AMD EPYC).", "The learned potential PET-OMat, screening and relaxations of candidate slabs, 4 runs: from 4.3 min (at most 96 atoms, 1 face) to 15 min (at most 96 atoms, 10 faces) on 16 vCPUs (AMD EPYC), summing to 30 min.", "r²SCAN+U relaxation in a fixed cell, 10 runs (spin-polarised): from 30 s (22 atoms, 40 k-points, 5 steps) to 5.7 min (66 atoms, 4 k-points, cell with vacuum, 10 steps) on 16 vCPUs (AMD EPYC), summing to 20 min.", "r²SCAN+U single point, 2 runs (22 atoms, spin-polarised): 22 s (36 k-points) and 28 s (40 k-points) on 4 vCPUs (AMD EPYC).", "r²SCAN+U single point, 13 runs (spin-polarised): from 13 s (22 atoms, 54 k-points) to 12 min (110 atoms, 9 k-points, cell with vacuum) on 16 vCPUs, summing to 25 min.", "r²SCAN+U single point (110 atoms, 42 k-points, spin-polarised, cell with vacuum): 22 min on 32 vCPUs (AMD EPYC).", "r²SCAN+U single point with band energies, 2 runs (66 atoms, spin-polarised, cell with vacuum): 3.7 min (15 k-points, bands at 22 k-points) and 4.5 min (20 k-points, bands at 29 k-points) on 16 vCPUs (AMD EPYC).", "r²SCAN+U single point with band energies (22 atoms, 36 k-points, bands at 1 k-point, spin-polarised): 24 s on 4 vCPUs (AMD EPYC).", "HSE06 single point with band energies (22 atoms, 36 k-points, bands at 1 k-point, spin-polarised): 39 s on 16 vCPUs (AMD EPYC).", "HSE06 single point, 2 runs (44 atoms, 6 k-points, spin-polarised, cell with vacuum): 84 min to 2.3 h each on 16 vCPUs (AMD EPYC).", "Together these used 93 vCPU-hours.", "These runs were for 3 cuts of its faces together."]}}